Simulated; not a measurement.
{"material": "amorphous SiO₂/largely crystalline HfO₂ with an oxide layer of 75% Sn and 25% Sr", "family": "dipole layers between amorphous silica and largely crystalline hafnia", "design": {"dopant": "Sr", "codopant": "Sn", "share": 75}, "added_cations_1e14_per_cm2": {"Sn": 5.44, "Sr": 1.81}, "method": "Learned potentials made this structure. NEP89 quenched the two films, and PET-MAD relaxed them, and then, with every mass set to 25 u, melted the middle of the stack at 5000 K, held it at 3200 K for 4.5 ps, cooled it to 1400 K in 9 ps and then to 100 K, and relaxed it. r²SCAN at 500 eV (PAW, Γ point, dipole correction) then relaxed it for up to 12 steps, towards 0.12 eV/Å. Atoms tagged 0 stayed where the potentials put them, and those tagged 2 moved as one body. The undoped stacks' and crystalline oxides' values were calculated beforehand in the DFT code, with the same PAW files. A threshold shift is the vacuum step of a blank, which is the same stack with a layer of HfO₂, less this stack's.", "check_against_measurements": "This method missed its check: for six elements, differences between mean shifts were 0.32 V off, where 0.25 was allowed and predicting no change gives 0.44. That supports a large change's direction, and not its size. The other quantities are unchecked. No measured shift was compared for Sn. Measured with Sr alone, in other stacks: the most negative of five caps of unknown dose (Kirsch et al., Applied Physics Letters, 2008), whose shifts were 0.25 to 0.6 V in size (Sivasubramani et al., VLSI Symposium 2007).", "limits": "There is no silicon channel, gate metal or fixed charge, and the layer was put at the interface by hand. The potentials have no explicit long-range electrostatics. PET-MAD's energies favour large dipoles more than r²SCAN's do, so it probably exaggerates differences between layers. The slab's free faces can set its gap. The melt's height is fixed by an assumed volume for each oxide, which the added thickness mostly repeats.", "note": "This is one small glass. Its step scatters from glass to glass by 0.6 to 1.2 V, depending on the layer, so only the mean of many is a prediction. A state's shares are as the DFT code divides it among the atoms, and another division would give other shares.", "zero_of_the_shifts": "The blank only adds HfO₂ to HfO₂, which should shift nothing, yet its vacuum step lies 0.26 ± 0.05 V from that of the stack with no layer, for an unknown cause. So the zero of these shifts is unsure by about that much, and those from the blank were mostly more negative than the measured ones.", "threshold_shift_of_all_cells_V": {"mean": -0.288, "standard_error": 0.073, "cells": 123, "mean_from_the_stack_with_no_layer": -0.022}, "r2SCAN": {"vacuum_step_hafnia_less_silica_eV": -1.025, "slab_gap_eV": 3.254, "highest_filled_state_shares": {"O": 0.96, "Si": 0.0, "Hf": 0.04, "Sr": 0.0, "Sn": 0.0}, "lowest_empty_state_shares": {"O": 0.6, "Si": 0.05, "Hf": 0.02, "Sr": 0.01, "Sn": 0.32}, "threshold_shift_V": -0.601, "largest_force_left_eV_per_angstrom": 0.026, "dopants": {"Sn": {"effective_coordination_number": 4.5, "oxygen_bond_angstrom": 1.991, "share_of_its_oxygens_on_Si": 0.4, "share_of_its_oxygens_on_Hf": 0.52}, "Sr": {"effective_coordination_number": 6.34, "oxygen_bond_angstrom": 2.656, "share_of_its_oxygens_on_Si": 0.43, "share_of_its_oxygens_on_Hf": 0.57}}, "Si_O_Si_bridges": 42, "oxygens_on_one_Si": 12, "O_O_bonds": 0}, "structure_from_the_learned_potentials": {"cell_angstrom": [10.5, 10.5, 29.0], "elements": "O Si O O O O O O O O O O O Si Si Si O O Si Si O O O O Si Si O Si Si O Si O Si O O O O Si O Si Si O O O Si O O O O O Si O O O O O O O Si O Si O Si O O Si Si Si Si O O O O Hf O O O Hf O O O Hf O O Hf O O Hf Hf O O Hf O O O O Hf O O O O Hf Hf O Hf O Hf Hf O Hf O O O Hf O O Hf O O Hf O O O Hf Hf O Hf O O O O Hf Hf O O Hf O O O O O Hf O O Sr O O O Sn O O Sn O O O Sn Sn Sn O O O O O O Sn Sr", "tags": "1001100011101111001100100000111001101100011111010110100111100001110011001211212221112211222111111221212222212112122211212211211122122112211122211111111111111111111111", "positions_angstrom": [[8.739, 5.326, 14.197], [8.002, 7.991, 5.905], [7.133, 3.147, 7.276], [8.196, 6.238, 9.094], [1.159, 6.229, 10.496], [8.863, 3.274, 5.368], [6.727, 7.056, 5.518], [1.797, 2.548, 8.355], [8.402, 6.988, 18.005], [4.671, 4.392, 11.653], [2.569, 8.28, 9.357], [3.029, 1.208, 6.441], [0.509, 6.684, 13.205], [8.787, 8.777, 11.589], [9.726, 3.219, 11.665], [4.92, 5.995, 11.495], [7.755, 9.486, 5.243], [6.931, 1.698, 5.019], [3.34, 3.623, 12.223], [5.47, 7.17, 14.465], [6.109, 5.636, 7.651], [7.339, 0.576, 7.379], [10.129, 4.731, 12.006], [2.779, 5.827, 8.257], [5.842, 5.8, 6.064], [6.678, 1.872, 8.146], [9.803, 2.257, 7.824], [6.895, 0.259, 5.821], [3.76, 9.37, 9.481], [2.232, 4.785, 12.527], [0.962, 5.635, 12.013], [10.271, 7.116, 8.036], [10.006, 3.238, 6.505], [3.351, 0.251, 10.227], [1.95, 0.469, 12.427], [5.298, 10.439, 5.823], [6.028, 6.33, 10.381], [6.886, 2.769, 10.769], [10.113, 4.796, 6.951], [2.876, 5.554, 6.657], [8.895, 7.682, 8.694], [7.253, 1.635, 9.639], [6.644, 4.012, 9.744], [5.143, 8.99, 10.259], [9.372, 6.71, 13.612], [9.076, 0.424, 14.432], [8.03, 8.326, 7.49], [3.578, 6.56, 10.841], [1.516, 6.285, 6.072], [8.088, 3.115, 11.794], [2.167, 1.068, 10.972], [4.183, 9.732, 7.988], [5.778, 1.91, 11.61], [0.881, 2.665, 5.856], [4.234, 6.1, 5.933], [8.939, 8.625, 9.975], [6.222, 8.58, 14.366], [5.269, 6.611, 12.949], [2.494, 6.679, 9.654], [3.01, 3.944, 6.463], [10.464, 6.344, 6.612], [6.355, 4.455, 5.249], [4.367, 0.51, 7.026], [9.275, 7.626, 14.974], [0.84, 0.92, 9.997], [6.747, 5.548, 9.163], [2.219, 2.569, 6.775], [7.271, 3.165, 5.663], [0.377, 2.171, 9.055], [7.561, 9.786, 11.973], [9.401, 7.14, 5.606], [5.075, 1.674, 7.929], [7.248, 7.435, 20.282], [9.091, 10.158, 23.553], [0.288, 10.229, 19.434], [0.378, 2.098, 20.398], [5.59, 8.694, 22.16], [8.54, 5.92, 16.206], [2.09, 0.917, 21.973], [2.091, 3.443, 22.161], [7.341, 0.952, 23.929], [7.139, 8.671, 18.422], [5.447, 7.318, 18.174], [3.612, 10.068, 20.038], [7.34, 7.576, 22.449], [3.839, 6.202, 23.921], [0.546, 2.298, 16.264], [3.8, 3.319, 18.529], [2.091, 10.16, 23.554], [3.842, 9.01, 23.981], [9.089, 0.912, 21.97], [5.563, 0.799, 19.812], [7.32, 2.104, 20.322], [9.012, 2.099, 18.224], [6.295, 6.184, 15.531], [5.662, 4.749, 18.184], [7.389, 3.434, 18.624], [3.841, 0.952, 23.924], [2.091, 8.693, 22.162], [3.805, 7.367, 20.301], [5.591, 6.169, 21.968], [8.954, 6.162, 19.833], [3.84, 2.327, 22.454], [9.09, 3.438, 22.165], [5.591, 4.911, 23.55], [7.338, 3.762, 23.98], [3.839, 7.578, 22.451], [3.768, 8.679, 18.611], [7.34, 9.01, 23.976], [2.182, 5.977, 19.739], [3.893, 2.08, 20.341], [0.342, 3.759, 23.98], [5.423, 9.826, 18.329], [5.592, 10.161, 23.553], [9.092, 8.689, 22.162], [0.338, 6.2, 23.93], [9.222, 0.912, 19.811], [3.888, 4.806, 19.98], [9.094, 6.162, 21.969], [1.932, 0.757, 19.894], [2.085, 6.166, 21.971], [3.841, 3.761, 23.979], [1.715, 4.256, 18.798], [1.909, 0.717, 16.458], [0.34, 7.572, 22.455], [2.842, 6.804, 17.95], [5.585, 5.989, 19.868], [2.332, 9.501, 17.496], [0.341, 9.009, 23.981], [7.34, 6.203, 23.921], [3.595, 4.192, 16.72], [2.09, 4.91, 23.553], [7.339, 2.325, 22.455], [0.359, 6.881, 20.156], [9.396, 4.44, 19.019], [0.341, 2.324, 22.454], [5.59, 3.444, 22.159], [1.157, 10.045, 15.0], [7.94, 4.083, 16.726], [3.747, 2.926, 13.605], [5.593, 0.918, 21.972], [9.091, 4.909, 23.553], [0.338, 0.95, 23.925], [10.431, 5.377, 16.586], [1.394, 7.611, 15.838], [3.659, 1.056, 15.794], [4.556, 10.281, 12.982], [2.691, 2.612, 11.122], [0.248, 0.248, 13.376], [7.831, 9.447, 16.795], [4.019, 7.162, 15.284], [7.533, 9.887, 14.948], [5.62, 2.21, 18.378], [8.559, 7.337, 12.34], [7.564, 10.147, 19.69], [5.76, 10.385, 11.48], [4.654, 1.305, 14.183], [0.147, 3.636, 17.668], [2.42, 1.755, 18.221], [7.256, 4.874, 20.1], [10.282, 2.192, 12.767], [10.158, 9.372, 12.132], [10.174, 3.137, 10.126], [6.552, 1.171, 14.73], [4.595, 5.871, 16.79], [8.576, 2.798, 14.718]]}, "structure_after_r2SCAN": {"cell_angstrom": [10.5, 10.5, 29.0], "elements": "O Si O O O O O O O O O O O Si Si Si O O Si Si O O O O Si Si O Si Si O Si O Si O O O O Si O Si Si O O O Si O O O O O Si O O O O O O O Si O Si O Si O O Si Si Si Si O O O O Hf O O O Hf O O O Hf O O Hf O O Hf Hf O O Hf O O O O Hf O O O O Hf Hf O Hf O Hf Hf O Hf O O O Hf O O Hf O O Hf O O O Hf Hf O Hf O O O O Hf Hf O O Hf O O O O O Hf O O Sr O O O Sn O O Sn O O O Sn Sn Sn O O O O O O Sn Sr", "tags": "1001100011101111001100100000111001101100011111010110100111100001110011001211212221112211222111111221212222212112122211212211211122122112211122211111111111111111111111", "positions_angstrom": [[8.557, 5.588, 14.151], [8.002, 7.991, 5.905], [7.133, 3.147, 7.276], [8.176, 6.267, 9.13], [1.071, 6.354, 10.453], [8.863, 3.274, 5.368], [6.727, 7.056, 5.518], [1.797, 2.548, 8.355], [8.087, 7.356, 17.904], [4.58, 4.54, 11.658], [2.479, 8.348, 9.279], [3.029, 1.208, 6.441], [0.371, 6.851, 13.162], [8.721, 8.939, 11.496], [9.67, 3.387, 11.608], [4.837, 6.132, 11.455], [7.755, 9.486, 5.243], [6.931, 1.698, 5.019], [3.236, 3.776, 12.192], [5.31, 7.462, 14.366], [6.109, 5.636, 7.651], [7.339, 0.576, 7.379], [9.978, 4.919, 11.949], [2.779, 5.827, 8.257], [5.842, 5.8, 6.064], [6.678, 1.872, 8.146], [9.803, 2.257, 7.824], [6.895, 0.259, 5.821], [3.671, 9.432, 9.472], [2.092, 4.912, 12.466], [0.833, 5.793, 11.976], [10.271, 7.116, 8.036], [10.006, 3.238, 6.505], [3.244, 0.338, 10.169], [1.885, 0.602, 12.433], [5.298, 10.439, 5.823], [5.962, 6.42, 10.343], [6.842, 2.826, 10.744], [10.113, 4.796, 6.951], [2.876, 5.554, 6.657], [8.895, 7.682, 8.694], [7.26, 1.698, 9.632], [6.584, 4.076, 9.746], [4.998, 9.055, 10.338], [9.226, 6.935, 13.544], [8.87, 0.7, 14.202], [8.03, 8.326, 7.49], [3.495, 6.668, 10.785], [1.516, 6.285, 6.072], [8.049, 3.183, 11.754], [2.114, 1.18, 10.971], [4.183, 9.732, 7.988], [5.697, 2.001, 11.553], [0.881, 2.665, 5.856], [4.234, 6.1, 5.933], [8.964, 8.702, 9.908], [6.166, 8.81, 14.187], [5.141, 6.82, 12.884], [2.416, 6.75, 9.601], [3.01, 3.944, 6.463], [10.464, 6.344, 6.612], [6.355, 4.455, 5.249], [4.367, 0.51, 7.026], [9.093, 7.922, 14.862], [0.748, 1.03, 10.052], [6.713, 5.601, 9.171], [2.219, 2.569, 6.775], [7.271, 3.165, 5.663], [0.358, 2.256, 9.063], [7.498, 9.966, 11.806], [9.401, 7.14, 5.606], [5.075, 1.674, 7.929], [6.942, 7.867, 20.175], [8.771, 10.606, 23.454], [-0.019, 10.639, 19.38], [0.071, 2.535, 20.28], [5.271, 9.142, 22.06], [8.279, 6.244, 16.141], [1.771, 1.365, 21.874], [1.772, 3.89, 22.062], [7.022, 1.399, 23.83], [6.849, 9.078, 18.344], [5.154, 7.731, 18.067], [3.327, 10.51, 19.942], [7.02, 8.024, 22.35], [3.52, 6.65, 23.822], [0.238, 2.662, 16.198], [3.488, 3.753, 18.452], [1.772, 10.607, 23.455], [3.522, 9.458, 23.882], [8.769, 1.36, 21.871], [5.255, 1.222, 19.717], [7.011, 2.53, 20.218], [8.723, 2.498, 18.127], [6.078, 6.514, 15.494], [5.368, 5.162, 18.112], [7.08, 3.85, 18.548], [3.522, 1.4, 23.825], [1.772, 9.14, 22.063], [3.493, 7.809, 20.202], [5.272, 6.616, 21.869], [8.651, 6.571, 19.737], [3.521, 2.775, 22.355], [8.771, 3.885, 22.066], [5.271, 5.359, 23.451], [7.018, 4.21, 23.88], [3.52, 8.026, 22.352], [3.484, 9.108, 18.531], [7.02, 9.458, 23.877], [1.88, 6.413, 19.65], [3.572, 2.524, 20.239], [0.023, 4.207, 23.88], [5.143, 10.235, 18.24], [5.272, 10.608, 23.454], [8.773, 9.137, 22.062], [0.019, 6.648, 23.83], [8.919, 1.319, 19.733], [3.587, 5.25, 19.89], [8.775, 6.609, 21.869], [1.626, 1.181, 19.808], [1.766, 6.614, 21.872], [3.522, 4.209, 23.88], [1.422, 4.677, 18.733], [1.626, 1.093, 16.392], [0.021, 8.02, 22.356], [2.57, 7.222, 17.844], [5.286, 6.413, 19.787], [2.008, 9.918, 17.472], [0.022, 9.456, 23.882], [7.021, 6.651, 23.822], [3.308, 4.626, 16.628], [1.771, 5.358, 23.453], [7.02, 2.772, 22.356], [0.05, 7.291, 20.035], [9.082, 4.833, 18.958], [0.022, 2.772, 22.354], [5.271, 3.892, 22.06], [0.898, 10.357, 14.979], [7.642, 4.436, 16.638], [3.633, 3.102, 13.585], [5.274, 1.366, 21.873], [8.771, 5.357, 23.454], [0.019, 1.397, 23.826], [10.162, 5.707, 16.548], [1.152, 7.948, 15.774], [3.412, 1.309, 15.754], [4.417, 10.443, 12.986], [2.654, 2.721, 11.092], [0.114, 0.472, 13.275], [7.647, 9.828, 16.743], [3.847, 7.549, 15.154], [7.429, 10.122, 14.867], [5.304, 2.623, 18.289], [8.443, 7.512, 12.24], [7.265, 10.567, 19.598], [5.644, 10.482, 11.505], [4.492, 1.473, 14.188], [-0.142, 3.983, 17.648], [2.11, 2.182, 18.123], [6.95, 5.299, 20.025], [10.294, 2.426, 12.728], [10.076, 9.53, 12.089], [10.179, 3.3, 10.082], [6.381, 1.371, 14.722], [4.329, 6.285, 16.714], [8.473, 3.06, 14.736]]}, "run_times": ["melt and quench of 2 cells with the learned potential PET-MAD, 64 runs (166 atoms): 2,169 to 5,450 s each on 4 vCPUs (AMD EPYC, Intel Xeon).", "r²SCAN relaxation, 127 runs (166 atoms): 110 to 1,096 s each on 16 vCPUs (AMD EPYC, Intel Xeon).", "HSE06 single point, 4 runs (166 atoms): 696 to 1,161 s each on 16 vCPUs (Intel Xeon)."]}